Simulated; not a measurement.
{"series": "Core levels of the products of the adsorption of Hacac on bare HfO₂", "what_changes": "its form and face", "about": "These values are gathered from the members' own records, and the series may have further members that aren't given here. A pair of members is compared in the methods that have both. The methods disagree on it if two put it in opposite orders, each by more than any stated margin, and it's otherwise too close to tell if one is within that margin. Signs are counted likewise. A percentage is null where the mean size is within the margin. Agreement between methods doesn't show that they're right.", "quantities": [{"quantity": "O 1s binding energy from the clean face's vacuum level, in eV", "methods_and_checks": ["Plane-wave PAW DFT in VASP 6.6.1, as the difference of total energies with and without a core hole, corrected on a surface for the hole's periodic images. Each functional takes the same structure, which r²SCAN+rVV10 in our DFT code relaxed, mostly from a learned potential's proposal. Each element's binding energies are tied to one measured line, so the functionals' agreement on their size shows little, and it's their changes between members that test them. The runs have a frozen core, and on our test molecules r²SCAN's 2p shifts of Al, Si, P and S were on average 6 to 7% larger than all-electron PySCF's, by up to 0.6 eV, and some metals' were off by as large a share or more. A small shift whose initial- and final-state parts nearly cancel can be off by a larger one. A member with unlike atoms of an element gives the sort that its note names. Unless the quantity names an element, that atom can be of another element from one member to the next, as the one that binds comes first. Outside metals each face has its own zero, its vacuum level, so a change of binding energy between faces includes that of their potentials, and spectra wouldn't show it as it stands. Members can differ in their site and coverage, and their own records have the known errors."], "members": [{"member": "bare monoclinic HfO₂(-111)", "note": "1s of O in C5H7O2, bonded to C, and to Hf of the surface; its sort is unchecked against measurements", "r²SCAN": 536.79, "HSE06": 536.74, "PBEsol": 536.88}, {"member": "bare monoclinic HfO₂(001)", "note": "1s of O in C5H7O2, bonded to C, and to 2 Hf of the surface; its sort is unchecked against measurements", "r²SCAN": 538.25, "HSE06": 538.24, "PBEsol": 538.31}, {"member": "bare amorphous HfO₂", "note": "1s of O in C5H7O2, bonded to C, and to Hf of the surface; its own record has a doubt; its sort is unchecked against measurements", "r²SCAN": 537.61, "HSE06": 537.59, "PBEsol": 537.65}], "agreement": {"margin": 0.1, "all methods": {"on_each_member's_sign": {"agree": 3, "disagree": 0}, "on_each_pair's_order": {"agree": 3, "disagree": 0}}, "HSE06 against r²SCAN": {"on_each_member's_sign": {"agree": 3, "disagree": 0}, "on_each_pair's_order": {"agree": 3, "disagree": 0}, "mean_difference": -0.0267, "mean_absolute_difference_as_percent_of_the_mean_size": 0.0, "mean_absolute_difference_in_changes_between_members_as_percent_of_their_mean_size": 2.7}, "PBEsol against r²SCAN": {"on_each_member's_sign": {"agree": 3, "disagree": 0}, "on_each_pair's_order": {"agree": 3, "disagree": 0}, "mean_difference": 0.0633, "mean_absolute_difference_as_percent_of_the_mean_size": 0.0, "mean_absolute_difference_in_changes_between_members_as_percent_of_their_mean_size": 3.4}}}, {"quantity": "shift from free Hacac's O bonded to C, in eV", "methods_and_checks": ["Plane-wave PAW DFT in VASP 6.6.1, as the difference of total energies with and without a core hole, corrected on a surface for the hole's periodic images. Each functional takes the same structure, which r²SCAN+rVV10 in our DFT code relaxed, mostly from a learned potential's proposal. Each element's binding energies are tied to one measured line, so the functionals' agreement on their size shows little, and it's their changes between members that test them. The runs have a frozen core, and on our test molecules r²SCAN's 2p shifts of Al, Si, P and S were on average 6 to 7% larger than all-electron PySCF's, by up to 0.6 eV, and some metals' were off by as large a share or more. A small shift whose initial- and final-state parts nearly cancel can be off by a larger one. A member with unlike atoms of an element gives the sort that its note names. Unless the quantity names an element, that atom can be of another element from one member to the next, as the one that binds comes first. Outside metals each face has its own zero, its vacuum level, so a change of binding energy between faces includes that of their potentials, and spectra wouldn't show it as it stands. Members can differ in their site and coverage, and their own records have the known errors."], "members": [{"member": "bare monoclinic HfO₂(-111)", "note": "1s of O in C5H7O2, bonded to C, and to Hf of the surface; counted from free Hacac's O bonded to C; its sort is unchecked against measurements", "r²SCAN": -0.42, "HSE06": -0.44, "PBEsol": -0.45}, {"member": "bare monoclinic HfO₂(001)", "note": "1s of O in C5H7O2, bonded to C, and to 2 Hf of the surface; counted from free Hacac's O bonded to C; its sort is unchecked against measurements", "r²SCAN": 1.04, "HSE06": 1.05, "PBEsol": 0.98}, {"member": "bare amorphous HfO₂", "note": "1s of O in C5H7O2, bonded to C, and to Hf of the surface; counted from free Hacac's O bonded to C; its own record has a doubt; its sort is unchecked against measurements", "r²SCAN": 0.4, "HSE06": 0.41, "PBEsol": 0.32}], "agreement": {"margin": 0.1, "all methods": {"on_each_member's_sign": {"agree": 3, "disagree": 0}, "on_each_pair's_order": {"agree": 3, "disagree": 0}}, "HSE06 against r²SCAN": {"on_each_member's_sign": {"agree": 3, "disagree": 0}, "on_each_pair's_order": {"agree": 3, "disagree": 0}, "mean_difference": 0.0, "mean_absolute_difference_as_percent_of_the_mean_size": 2.2, "mean_absolute_difference_in_changes_between_members_as_percent_of_their_mean_size": 2.1}, "PBEsol against r²SCAN": {"on_each_member's_sign": {"agree": 3, "disagree": 0}, "on_each_pair's_order": {"agree": 3, "disagree": 0}, "mean_difference": -0.0567, "mean_absolute_difference_as_percent_of_the_mean_size": 9.1, "mean_absolute_difference_in_changes_between_members_as_percent_of_their_mean_size": 3.4}}}, {"quantity": "C 1s binding energy from the clean face's vacuum level, in eV", "methods_and_checks": ["Plane-wave PAW DFT in VASP 6.6.1, as the difference of total energies with and without a core hole, corrected on a surface for the hole's periodic images. Each functional takes the same structure, which r²SCAN+rVV10 in our DFT code relaxed, mostly from a learned potential's proposal. Each element's binding energies are tied to one measured line, so the functionals' agreement on their size shows little, and it's their changes between members that test them. The runs have a frozen core, and on our test molecules r²SCAN's 2p shifts of Al, Si, P and S were on average 6 to 7% larger than all-electron PySCF's, by up to 0.6 eV, and some metals' were off by as large a share or more. A small shift whose initial- and final-state parts nearly cancel can be off by a larger one. A member with unlike atoms of an element gives the sort that its note names. Unless the quantity names an element, that atom can be of another element from one member to the next, as the one that binds comes first. Outside metals each face has its own zero, its vacuum level, so a change of binding energy between faces includes that of their potentials, and spectra wouldn't show it as it stands. Members can differ in their site and coverage, and their own records have the known errors."], "members": [{"member": "bare monoclinic HfO₂(-111)", "note": "1s of C in C5H7O2, bonded to O and 2 C; its own record has a doubt; its sort is unchecked against measurements. Its energy was slow to settle, probably as electrons drifted into a level that the hole pulls down, so every functional's value may include some or all of that transfer.", "HSE06": 292.52, "PBEsol": 292.27}, {"member": "bare monoclinic HfO₂(001)", "note": "1s of C in C5H7O2, bonded to O and 2 C; its own record has a doubt; its sort is unchecked against measurements. Its energy was slow to settle, probably as electrons drifted into a level that the hole pulls down, so every functional's value may include some or all of that transfer.", "HSE06": 293.4, "PBEsol": 293.04}, {"member": "bare amorphous HfO₂", "note": "1s of C in C5H7O2, bonded to O and 2 C; its own record has a doubt; its sort is unchecked against measurements. Its energy was slow to settle, probably as electrons drifted into a level that the hole pulls down, so every functional's value may include some or all of that transfer.", "HSE06": 293.27, "PBEsol": 292.94}]}, {"quantity": "shift from free Hacac's C bonded to O and 2 C, in eV", "methods_and_checks": ["Plane-wave PAW DFT in VASP 6.6.1, as the difference of total energies with and without a core hole, corrected on a surface for the hole's periodic images. Each functional takes the same structure, which r²SCAN+rVV10 in our DFT code relaxed, mostly from a learned potential's proposal. Each element's binding energies are tied to one measured line, so the functionals' agreement on their size shows little, and it's their changes between members that test them. The runs have a frozen core, and on our test molecules r²SCAN's 2p shifts of Al, Si, P and S were on average 6 to 7% larger than all-electron PySCF's, by up to 0.6 eV, and some metals' were off by as large a share or more. A small shift whose initial- and final-state parts nearly cancel can be off by a larger one. A member with unlike atoms of an element gives the sort that its note names. Unless the quantity names an element, that atom can be of another element from one member to the next, as the one that binds comes first. Outside metals each face has its own zero, its vacuum level, so a change of binding energy between faces includes that of their potentials, and spectra wouldn't show it as it stands. Members can differ in their site and coverage, and their own records have the known errors."], "members": [{"member": "bare monoclinic HfO₂(-111)", "note": "1s of C in C5H7O2, bonded to O and 2 C; counted from free Hacac's C bonded to O and 2 C (the mean of 2 such atoms, at 292.87 eV in r²SCAN); its own record has a doubt; its sort is unchecked against measurements. Its energy was slow to settle, probably as electrons drifted into a level that the hole pulls down, so every functional's value may include some or all of that transfer.", "HSE06": -0.52, "PBEsol": -0.58}, {"member": "bare monoclinic HfO₂(001)", "note": "1s of C in C5H7O2, bonded to O and 2 C; counted from free Hacac's C bonded to O and 2 C (the mean of 2 such atoms, at 292.87 eV in r²SCAN); its own record has a doubt; its sort is unchecked against measurements. Its energy was slow to settle, probably as electrons drifted into a level that the hole pulls down, so every functional's value may include some or all of that transfer.", "HSE06": 0.35, "PBEsol": 0.19}, {"member": "bare amorphous HfO₂", "note": "1s of C in C5H7O2, bonded to O and 2 C; counted from free Hacac's C bonded to O and 2 C (the mean of 2 such atoms, at 292.87 eV in r²SCAN); its own record has a doubt; its sort is unchecked against measurements. Its energy was slow to settle, probably as electrons drifted into a level that the hole pulls down, so every functional's value may include some or all of that transfer.", "HSE06": 0.22}]}, {"quantity": "shift from free Hacac's C bonded to 3 H and C, in eV", "methods_and_checks": ["Plane-wave PAW DFT in VASP 6.6.1, as the difference of total energies with and without a core hole, corrected on a surface for the hole's periodic images. Each functional takes the same structure, which r²SCAN+rVV10 in our DFT code relaxed, mostly from a learned potential's proposal. Each element's binding energies are tied to one measured line, so the functionals' agreement on their size shows little, and it's their changes between members that test them. The runs have a frozen core, and on our test molecules r²SCAN's 2p shifts of Al, Si, P and S were on average 6 to 7% larger than all-electron PySCF's, by up to 0.6 eV, and some metals' were off by as large a share or more. A small shift whose initial- and final-state parts nearly cancel can be off by a larger one. A member with unlike atoms of an element gives the sort that its note names. Unless the quantity names an element, that atom can be of another element from one member to the next, as the one that binds comes first. Outside metals each face has its own zero, its vacuum level, so a change of binding energy between faces includes that of their potentials, and spectra wouldn't show it as it stands. Members can differ in their site and coverage, and their own records have the known errors."], "members": [{"member": "bare monoclinic HfO₂(-111)", "note": "1s of C in C5H7O2, bonded to 3 H and C; counted from free Hacac's C bonded to 3 H and C (the mean of 2 such atoms, at 291.05 eV in r²SCAN, which lie from 290.88 to 291.21); its sort is unchecked against measurements", "r²SCAN": -0.79, "HSE06": -0.79, "PBEsol": -0.82}, {"member": "bare monoclinic HfO₂(001)", "note": "1s of C in C5H7O2, bonded to 3 H and C; counted from free Hacac's C bonded to 3 H and C (the mean of 2 such atoms, at 291.05 eV in r²SCAN, which lie from 290.88 to 291.21); its sort is unchecked against measurements", "HSE06": -0.08, "PBEsol": -0.13}, {"member": "bare amorphous HfO₂", "note": "1s of C in C5H7O2, bonded to 3 H and C; counted from free Hacac's C bonded to 3 H and C (the mean of 2 such atoms, at 291.05 eV in r²SCAN, which lie from 290.88 to 291.21); its own record has a doubt; its sort is unchecked against measurements", "HSE06": -0.01}]}, {"quantity": "shift from free Hacac's C bonded to H and 2 C, in eV", "methods_and_checks": ["Plane-wave PAW DFT in VASP 6.6.1, as the difference of total energies with and without a core hole, corrected on a surface for the hole's periodic images. Each functional takes the same structure, which r²SCAN+rVV10 in our DFT code relaxed, mostly from a learned potential's proposal. Each element's binding energies are tied to one measured line, so the functionals' agreement on their size shows little, and it's their changes between members that test them. The runs have a frozen core, and on our test molecules r²SCAN's 2p shifts of Al, Si, P and S were on average 6 to 7% larger than all-electron PySCF's, by up to 0.6 eV, and some metals' were off by as large a share or more. A small shift whose initial- and final-state parts nearly cancel can be off by a larger one. A member with unlike atoms of an element gives the sort that its note names. Unless the quantity names an element, that atom can be of another element from one member to the next, as the one that binds comes first. Outside metals each face has its own zero, its vacuum level, so a change of binding energy between faces includes that of their potentials, and spectra wouldn't show it as it stands. Members can differ in their site and coverage, and their own records have the known errors."], "members": [{"member": "bare monoclinic HfO₂(-111)", "note": "1s of C in C5H7O2, bonded to H and 2 C; counted from free Hacac's C bonded to H and 2 C; its sort is unchecked against measurements", "r²SCAN": -0.59, "HSE06": -0.6, "PBEsol": -0.6}, {"member": "bare monoclinic HfO₂(001)", "note": "1s of C in C5H7O2, bonded to H and 2 C; counted from free Hacac's C bonded to H and 2 C; its sort is unchecked against measurements", "r²SCAN": 0.39, "HSE06": 0.42, "PBEsol": 0.33}, {"member": "bare amorphous HfO₂", "note": "1s of C in C5H7O2, bonded to H and 2 C; counted from free Hacac's C bonded to H and 2 C; its own record has a doubt; its sort is unchecked against measurements", "r²SCAN": 0.18, "HSE06": 0.2, "PBEsol": 0.13}], "agreement": {"margin": 0.1, "all methods": {"on_each_member's_sign": {"agree": 3, "disagree": 0}, "on_each_pair's_order": {"agree": 3, "disagree": 0}}, "HSE06 against r²SCAN": {"on_each_member's_sign": {"agree": 3, "disagree": 0}, "on_each_pair's_order": {"agree": 3, "disagree": 0}, "mean_difference": 0.0133, "mean_absolute_difference_as_percent_of_the_mean_size": 5.2, "mean_absolute_difference_in_changes_between_members_as_percent_of_their_mean_size": 4.1}, "PBEsol against r²SCAN": {"on_each_member's_sign": {"agree": 3, "disagree": 0}, "on_each_pair's_order": {"agree": 3, "disagree": 0}, "mean_difference": -0.04, "mean_absolute_difference_as_percent_of_the_mean_size": 10.3, "mean_absolute_difference_in_changes_between_members_as_percent_of_their_mean_size": 5.1}}}, {"quantity": "shift from the substrate's own line, of a surface atom that the species has changed, in eV", "methods_and_checks": ["Plane-wave PAW DFT in VASP 6.6.1, as the difference of total energies with and without a core hole, corrected on a surface for the hole's periodic images. Each functional takes the same structure, which r²SCAN+rVV10 in our DFT code relaxed, mostly from a learned potential's proposal. Each element's binding energies are tied to one measured line, so the functionals' agreement on their size shows little, and it's their changes between members that test them. The runs have a frozen core, and on our test molecules r²SCAN's 2p shifts of Al, Si, P and S were on average 6 to 7% larger than all-electron PySCF's, by up to 0.6 eV, and some metals' were off by as large a share or more. A small shift whose initial- and final-state parts nearly cancel can be off by a larger one. A member with unlike atoms of an element gives the sort that its note names. Unless the quantity names an element, that atom can be of another element from one member to the next, as the one that binds comes first. Outside metals each face has its own zero, its vacuum level, so a change of binding energy between faces includes that of their potentials, and spectra wouldn't show it as it stands. Members can differ in their site and coverage, and their own records have the known errors."], "members": [{"member": "bare monoclinic HfO₂(-111)", "note": "4f7/2 of surface Hf bonded to 6 O, and to O of the species; its sort is unchecked against measurements", "HSE06": 0.11, "PBEsol": 0.08}, {"member": "bare monoclinic HfO₂(001)", "note": "4f7/2 of surface Hf bonded to 4 O, and to 2 O of the species; its sort is unchecked against measurements", "r²SCAN": -0.01, "HSE06": 0.0, "PBEsol": 0.01}, {"member": "bare amorphous HfO₂", "note": "4f7/2 of surface Hf bonded to 5 O, and to O of the species; its own record has a doubt; its sort is unchecked against measurements", "r²SCAN": 0.32, "HSE06": 0.34, "PBEsol": 0.29}]}]}